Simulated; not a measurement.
{"formula": "SrMg3TiN4", "space_group": "I4_1/a", "property": "point defect", "of": {"defect": "Sr vacancy"}, "method": {"name": "r²SCAN supercell at one k-point, searched from several starting structures in PBEsol, corrected for its size, and set against HSE06's band edges", "program": "VASP 6.6.1, with our DFT code for the band edges and the permittivity, and pydefect 0.10.1 for the correction"}, "notes": ["Charges from +4 to −2 were calculated, in a supercell of 72 atoms whose images lie 10.8 Å apart. There, at one mean-value k-point, away from Γ, VASP relaxed 51 defect structures with PBEsol, and then, with r²SCAN, the best at each charge that the defect held. A relaxation stops, often at its first step in the second functional, once it is predicted to gain under 4 meV more in the first or 8 meV in the second, and that gain is counted. One that runs out of steps may have up to 50 meV left. The size correction (after Kumagai and Oba) uses a static permittivity of 15 to 22 by axis.", "At a charge of 0 or above, the vacancy's holes can bond the anions around it in many ways. So further starting structures brought those anions together, or moved one towards the empty site. The most promising new structures, if any, were also relaxed in r²SCAN, and count where it finds them clearly lower. A still lower one isn't ruled out.", "The remaining notes are on the crystal's structure and ground state.", "The gap in r²SCAN is typically 20 to 30% too narrow, by our tests."], "caution": "Some of these results are doubtful; see the notes after them.", "values": {"host_band_gap_eV": 3.59, "stable_charges": null, "transition_levels": [{"charges": "-1/-2", "above_valence_band_eV": null, "below_conduction_band_eV": null}], "formation_energy_with_fermi_level_at_valence_band_top_eV": {"+3": 3.96, "-1": null, "-2": 6.03}, "formation_energy_with_fermi_level_in_mid_gap_eV": 2.43, "growth_for_these_energies": {"favours_the_defect": "most", "chemical_potentials_from_elements_at_0_K_eV": {"Sr": -1.38}, "in_equilibrium_with": ["N₂ gas at 1000 K and 1 bar", "solid Mg₃N₂ from the Materials Project", "solid MgTiN₂ from the Materials Project"]}, "opposite_growth": {"chemical_potentials_from_elements_at_0_K_eV": {"Sr": 0.0}, "in_equilibrium_with": ["elemental Sr"], "adds_to_formation_energy_eV": 1.38}}, "structure": {"origin_choice": 2, "cell": {"a": 11.845, "c": 13.731}, "sites": [["Sr", "16f", 0.2446, 0.0042, 0.3155], ["Mg", "16f", 0.0158, 0.4021, 0.8177], ["Mg", "16f", 0.023, 0.4083, 0.5596], ["Mg", "16f", 0.0237, 0.4078, 0.0626], ["Ti", "16f", 0.0273, 0.4205, 0.31], ["N", "16f", 0.0631, 0.0862, 0.4276], ["N", "16f", 0.0657, 0.0787, 0.1943], ["N", "16f", 0.0758, 0.0759, 0.6864], ["N", "16f", 0.0848, 0.0837, 0.9422]], "relaxed_in": "r²SCAN", "starting_structure": "a guess, made by putting other elements into another crystal's structure, and relaxing or resizing it with learned potentials"}, "ground_state": {"method": "r²SCAN", "program": "our DFT code", "energy_above_hull_meV_per_atom": 0, "magnetic_order": "none"}, "notes_on_the_results": {"notes": ["Aligned by the mean electrostatic potential, HSE06's valence-band top lies 0.51 eV below r²SCAN's, and its conduction-band bottom 0.03 eV above r²SCAN's, whose gap is 3.06 eV with the supercell's settings. Unless it is said below, a deep level stays put while those edges move, so its depth changes by that edge's shift.", "At a charge of −2, its 8 nearest N (at first 2.76 to 3.10 Å away) move about 0.1 Å outwards, its 3 nearest Mg (at first 3.34 Å away) move about 0.05 Å inwards, and its 3 nearest Ti (at first 3.34 Å away) move by under 0.05 Å on average. At a charge of +3, with one unpaired electron and 66% of the atoms' spin on two N, one N atom nearby moves 1.8 Å, and then has 1 N at 1.20 Å, while one other N atom moves 1.0 Å towards the site.", "At a charge of +4 it or the atoms near it can rearrange, but the best such structure that was found misses being stable by 0.41 eV where it comes nearest: one N atom nearby moves 1.4 Å towards the site, and then has 1 N at 1.14 Å, while 2 other N atoms move 0.8 to 1.4 Å.", "The following capture's numbers are only for information, and aren't settled, since the energy of one of its two charges isn't. At a charge of +3 the defect can capture an electron from the conduction-band bottom, which frees 3.14 eV. The atoms then move, by 1.6 amu^½ Å in mass-weighted distance, and give 0.69 eV to phonons, so the emission peaks at 2.44 eV. Of that relaxation, 0.22 eV is the correction for the cell's size, mostly for the ions' polarisation beyond it. The motion and its forces are only those within the cell. By the forces that set off that motion, the phonons' mean energy is 105 meV, and so the Huang–Rhys factor is 6.6. That makes the band 0.64 eV wide at half its height in the cold, and 0.65 eV at 300 K. The two states' parabolas cross 2.2 eV up, which is the classical barrier to capture without light. Any error in HSE06's gap passes into these energies. This capture is at the level (+3/+2), 0.46 eV above the valence-band top and 3.14 eV below the conduction-band bottom. That isn't among the levels above, since the state at a charge of +2 misses being stable by 0.05 eV where it comes nearest. In that state, one N atom nearby moves 1.7 Å, and then has 1 N at 1.26 Å, while one other N atom moves 1.0 Å towards the site.", "These further numbers aren't settled. A state at a charge of −1 isn't counted, since a carrier might trap itself more deeply. If it is counted, then by r²SCAN's own states, at +4, +3, +2, +1, 0, −1 and −2, (0/−1) lies 0.97 eV inside the valence band, the metastable (−1/−2) lies 0.30 eV above the valence-band top and (+3/−2) lies 0.41 eV above the valence-band top. A carrier in a wide orbital is counted from its band edge there, and moves with it from r²SCAN to HSE06. The energy of a hole in a wide orbital depends on the cell. At its one k-point, the perfect crystal's highest filled level lies 0.14 eV below the valence-band top. At a charge of −1 the search for a trapped hole found one that is bound by 0.75 eV, but only 25% of it lies on its leading atom. The distortion that traps the hole costs 0.35 eV, so that its light would peak at 2.49 eV.", "Whether a charge more positive than −1 is stable isn't known, since that turns on an energy that this method can't give.", "These numbers aren't settled, and are only for information. The charges that came out stable are +3 and −2. With the Fermi level at the valence-band top, the formation energy came out at 4.37 eV at a charge of +4, 4.42 eV at +2, 5.22 eV at +1 and 5.78 eV or less at −1. A bound isn't a run's energy, but that of the next charge with a weakly bound carrier added. Counted from the valence-band top, the runs put the level (+3/−2) at 0.41 eV.", "N₂ is taken as no richer than at 1000 K and 1 bar, and all else is at 0 K. With the Fermi level less than 0.58 eV below the conduction-band bottom its energy is below zero, so it would form until it had pushed the Fermi level back.", "Only the nearest neighbours are listed, so longer bonds may be left out. HSE06 often makes so wide a gap too narrow, by a few tenths of an eV or, in the widest, by over 2 eV, so levels may lie further from one edge or both than is given, and one just inside the true gap may be missed. The edges' error also passes into the formation energies of charged states, and of those with a shallow or localised carrier."], "on_the_method": {"known_error": "This sort of defect wasn't checked systematically, but donors' levels deeper than 0.1 eV were 0.4 eV from measured ones on average, and anion vacancies' 0.6 eV; formation energies were 0.5 eV off for Schottky and Frenkel pairs, nearly all in halides, and a like calculation of neutral oxygen vacancies was 0.8 eV off."}}, "run_times": {"this_property": ["Our DFT code, r²SCAN single point (72 atoms, 16 k-points): 14 s on 16 vCPUs (Intel Xeon).", "Our DFT code, HSE06 single point with band energies (72 atoms, 2×2×2 k-mesh, bands at 2 k-points): 4.5 min on 32 vCPUs (Intel Xeon).", "Our DFT code, r²SCAN single point with band energies (72 atoms, 3×3×3 k-mesh, bands at 4 k-points): 13 s on 16 vCPUs (AMD EPYC).", "Our DFT code, r²SCAN DFPT Γ-point phonons, permittivity and Born charges with their ground state (72 atoms, 16 k-points, further k-points of its own for the field's response): 10 min on 16 vCPUs (Intel Xeon).", "pydefect, finite-size charge corrections, 45 runs: 2 to 4 s each on 4 vCPUs (Intel Xeon), summing to 95 s.", "Its runs, timed or not, include those on the perfect crystal, and any on an element, but not those behind its hull of competing phases."]}}